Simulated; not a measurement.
{"formula": "MgPdAl3", "space_group": "Pnma", "property": "optical response and colour of a metal", "method": {"name": "r²SCAN", "program": "dft", "known_error": "In our tests on 21 metals, its reflectance near 633 nm missed the measured one by 4 percentage points in the median, but by 19 to 28 in copper, TiN and AuAl₂, and in an earlier test by 38 in VN."}, "notes": ["The spectrum is that of independent particles, without local fields or spin–orbit coupling. The free electrons' damping isn't calculated, but taken as 0.1 eV. The transitions between bands are smeared by 0.1 eV, and their lifetimes, which would smooth peaks and dips, are left out.", "A reflectance is a flat surface's at normal incidence, and the colour is that of its mirror reflection in daylight. They and ε are means over polarisations. The film is free-standing and has that mean ε, and the sunlight is AM1.5G. The sphere is far smaller than the wavelength, and a value for a range is a mean over photon energy.", "The lowest plasmon is taken as the first energy at which ε₁ rises through zero with an ε₂ under 2, or under 5 if that zero is sharp. The strongest peak of energy loss can lie far higher. Over 8 eV ε₁ often grazes zero, so the plasmon can be many eV wide, and another zero could have counted. Its energy hasn't been tested against measurement."], "caution": "The crystal's structure or ground state is in some doubt; see the notes after the results.", "values": {"unscreened_plasma_energy_of_free_electrons_eV": 4.8, "least_unscreened_plasma_energy_over_polarisations_eV": 3.89, "polarisation_of_plasmon_and_onset": "along b", "lowest_plasmon_eV": 15.37, "interband_onset_eV": null, "reflectance_percent": {"450 nm": 68, "550 nm": 68, "633 nm": 70, "650 nm": 70}, "permittivity_at_633_nm": {"ε1": -13, "ε2": 30}, "interband_ε2": {"0.5 eV": 77, "0.75 eV": 89, "1 eV": 59, "1.25 eV": 42, "1.5 eV": 33, "2 eV": 28, "3 eV": 14, "5 eV": 4.2}, "plasmonic_quality_−ε1/ε2_at_633_nm": 0.43, "colour_CIELAB": {"L*": 86, "a*": 1, "b*": 0, "C*": 1}, "sunlight_absorbed_by_an_opaque_piece_percent": 29, "daylight_through_a_10_nm_film_percent": 15, "width_of_hyperbolic_range_eV": 0.0, "absorption_of_a_small_sphere_in_water_um2_per_um3": {"400 to 700 nm": 11, "700 to 1350 nm": 3.2}, "mean_interband_ε2_from_800_to_2500_nm": 60}, "structure": {"cell": {"a": 8.269, "b": 3.941, "c": 10.796}, "sites": [["Mg", "4c", 0.1567, 0.25, -0.0149], ["Pd", "4c", 0.1563, 0.25, 0.3714], ["Al", "4c", 0.0402, 0.25, 0.5884], ["Al", "4c", 0.3187, 0.25, 0.7151], ["Al", "4c", 0.4355, 0.25, 0.286]], "relaxed_in": "r²SCAN", "starting_structure": "a guess, made by putting other elements into a known structure and scaling its cell"}, "ground_state": {"method": "r²SCAN", "program": "dft", "energy_above_hull_meV_per_atom": 61, "magnetic_order": "none"}, "notes_on_the_results": {"notes": ["The free electrons' plasma energy is 4.80 eV (3.9 along a, 6.1 along b and 4.1 along c). The plasmon is given for light polarised along b, where the crystal conducts best. With the transitions between bands, the lowest plasmon lies at 15.37 eV, where that polarisation's ε₁ rises through zero and ε₂, with the free electrons' part, is 0.46.", "For light polarised along b, the ε₂ of the transitions between bands is already over 1 at 0.3 eV, the lowest energy that is looked at, so no onset is given. A clear window, in which it stays under 1 just above the plasmon, is looked for only where the plasmon lies under 5 eV.", "At 633 nm, depending on the polarisation, it reflects 68% along a, 69% along b and 73% along c, a contrast of 5 points.", "The absorption of a small sphere of it in water has no strong, clear peak between 0.5 and 5 eV, but rises to 120 μm² per μm³ by 5 eV. The sphere's plasmon needs ε₁ near −3.5 and a small ε₂.", "From 1.49 eV to 1.89 eV, ε₁ is negative for one polarisation and positive for another, and that is the widest of several such stretches. But to count as hyperbolic it has to be larger in size than ε₂ in both, and no such range is 0.05 eV wide. Within that stretch it comes nearest at 1.72 eV, where ε is 8.2 + 35i along a, −18 + 20i along b and −18 + 38i along c.", "The remaining notes are on the crystal's structure and ground state.", "The crystal's relaxation moved far from the starting structure."]}, "run_times": {"this_property": ["r²SCAN single point with independent-particle optics (20 atoms, 168 k-points, 84-point k-mesh for the optics, 202 bands, k·p interpolation between the k-points): 52 s on 16 vCPUs (AMD EPYC)."]}}